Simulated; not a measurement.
{"formula": "TiO2", "space_group": "I4_1/amd", "property": "point defect", "of": {"defect": "interstitial Pt"}, "method": {"name": "r²SCAN supercell at one k-point, searched from several starting structures in PBEsol, relaxed in VASP, given its energies by single points in our DFT code, corrected for its size, and set against HSE06's band edges, with VASP's changes of energy in a larger supercell of 144 atoms", "program": "VASP 6.6.1 for the supercells' structures, with our DFT code for their energies, our DFT code for the band edges and the permittivity, and pydefect 0.10.1 for the correction", "known_error": "Twenty-nine levels of Ti to Cu, nearly all in tetrahedral semiconductors, were 0.2 eV from measured ones on average, but both in gaps of over 3.5 eV were 0.8 too high; formation energies were 0.5 eV off for Schottky and Frenkel pairs, nearly all in halides, and a like calculation of neutral oxygen vacancies was 0.8 eV off; those tests had no larger supercell and no 4d or 5d guest. All those tests but the oxygen vacancies' had VASP's energies for the supercells, and not our DFT code's. The cells weren't relaxed again in our DFT code, which would usually change the energies only slightly. A capture's relaxation and emission peak are more sensitive to that."}, "notes": ["Charges from +5 to +2 were calculated, in a supercell of 72 atoms whose images lie 9.6 Å apart. There, at one mean-value k-point, away from Γ, VASP relaxed 13 defect structures with PBEsol, and then, with r²SCAN, the best at each charge that the defect held. A relaxation stops, often at its first step in the second functional, once it is predicted to gain under 4 meV more in the first or 8 meV in the second, and that gain is counted. One that runs out of steps may have up to 50 meV left. The size correction (after Kumagai and Oba) uses a static permittivity of 27 to 57 by axis.", "Spin–orbit coupling is left out, though it is strong in the 5d shell of Pt, so any level or spin that involves that shell is less sure.", "The remaining notes are on the crystal's structure and ground state.", "The gap in r²SCAN is typically 20 to 30% too narrow, by our tests."], "caution": "Some of these results are doubtful; see the notes after them.", "structure": {"origin_choice": 2, "cell": {"a": 3.778, "c": 9.583}, "sites": [["Ti", "4a", 0, 0.75, 0.125], ["O", "8e", 0, 0.25, 0.0823]], "relaxed_in": "r²SCAN", "starting_structure": "a measured one from the Crystallography Open Database"}, "values": {"host_band_gap_eV": 3.64, "stable_charges": [5, 4, 2], "further_charges_may_be_stable": true, "transition_levels": [{"charges": "+5/+4", "above_valence_band_eV": 0.54, "below_conduction_band_eV": 3.1}, {"charges": "+4/+2", "above_valence_band_eV": 1.89, "below_conduction_band_eV": 1.75}], "formation_energy_with_fermi_level_at_valence_band_top_eV": {"+5": -6.89, "+4": -6.36, "+3": -3.88, "+2": -2.58}, "formation_energy_with_fermi_level_in_mid_gap_eV": 0.92, "growth_for_these_energies": {"favours_the_defect": "most", "chemical_potentials_from_elements_at_0_K_eV": {"Pt": 0.0}, "in_equilibrium_with": ["elemental Pt"]}, "unpaired_electrons": {"+5": 1, "+4": 0, "+2": 0}, "capture_of_a_carrier": {"charge_before": 5, "captures": "electron", "zero_phonon_line_eV": 3.1, "relaxation_energy_eV": 0.65, "mean_phonon_energy_meV": 76, "huang_rhys_factor": 8.6, "classical_barrier_to_nonradiative_capture_eV": 2.3, "emission_peak_if_radiative_eV": 2.45, "emission_width_at_300_K_eV": 0.55}}, "ground_state": {"method": "r²SCAN", "program": "our DFT code", "energy_above_hull_meV_per_atom": 0, "magnetic_order": "none"}, "notes_on_the_results": {"notes": ["Aligned by the mean electrostatic potential, HSE06's valence-band top lies 0.63 eV below r²SCAN's, and its conduction-band bottom 0.49 eV above r²SCAN's, whose gap is 2.51 eV with the supercell's settings. Unless it is said below, a deep level stays put while those edges move, so its depth changes by that edge's shift.", "The formation energies and levels are from single points in our DFT code with r²SCAN, at the same k-point, on the structures that VASP relaxed: the perfect cell's and the defect's at charges of +5, +4, +3 and +2. The elements' energies are our DFT code's too, as the chemical potentials are. The structures, the spins, the orbitals that decide which states count, the band masses, the changes in the larger supercell and the relaxation that follows a capture are VASP's. So are r²SCAN's own gap and band edges above, and the energy by which the perfect crystal traps a carrier, which therefore compares only roughly with the energies here.", "With r²SCAN, VASP also relaxed the states that are stable or nearly so in a larger supercell, of 144 atoms whose images lie 12.2 Å apart, and corrected them likewise. That changed their energies by +0.02 eV at +5, +0.04 eV at +4, +0.10 eV at +3 and +0.02 eV at +2. The results include those changes, while the structures, the relaxation that follows a capture and any other state's energy are the first cell's. Counting from the valence-band top, the first cell alone gave (+5/+4) at 0.52 eV; (+4/+2) at 1.90 eV; (+2/+1) not settled; (+1/0) not settled.", "The level (+4/+2) takes more than one electron at once (negative U), and there the charge +3 lies 0.59 eV higher. It isn't known whether the defect can turn negative.", "At a charge of +4, it has 6 O at 1.98 to 2.04 Å. At a charge of +5, with one unpaired electron and 74% of the atoms' spin on one Pt and two O, it has 6 O at 1.92 to 2.03 Å. At a charge of +2, it has 4 O at 2.02 Å.", "At a charge of +5 the defect can capture an electron from the conduction-band bottom, which frees 3.10 eV. The atoms then move, by 1.3 amu^½ Å in mass-weighted distance, and give 0.65 eV to phonons, so the emission peaks at 2.45 eV. Of that relaxation, 0.26 eV is the correction for the cell's size, mostly for the ions' polarisation beyond it. The motion and its forces are only those within the cell. By the forces that set off that motion, the phonons' mean energy is 76 meV, and so the Huang–Rhys factor is 8.6. That makes the band 0.53 eV wide at half its height in the cold, and 0.55 eV at 300 K. The two states' parabolas cross 2.3 eV up, which is the classical barrier to capture without light. Any error in HSE06's gap passes into these energies. Stiff modes rule the phonons' mean energy, so the Huang–Rhys factor is a lower bound. This isn't the light of a transition within Pt's own d or f shells, which wasn't calculated. In our tests in GaN, this method's emission peaks were 0.15 to 0.9 eV too low.", "Where Pt has a partly filled d or f shell, its levels are less sure, since r²SCAN misplaces such a shell. At a charge of +5 the correction for the cell's size is 2.3 eV. It takes the charge as a point, and hasn't been tested here at so high a charge, so what rests on that state is less sure than usual.", "These further numbers aren't settled. With a calculated band mass of 0.63 free-electron masses, a hydrogen-like model would bind the electron at a charge of +1 by roughly 0.017 eV.", "Whether a charge more negative than +2 is stable isn't known, since that turns on an energy that this method can't give.", "These numbers aren't settled, and are only for information. With the Fermi level at the valence-band top, the formation energy came out at 1.04 eV or less at a charge of +1 and 4.67 eV or less at 0. A bound isn't a run's energy, but that of the next charge with a weakly bound carrier added.", "With the Fermi level less than 1.59 eV above the valence-band top its energy is below zero, so it would form until it had pushed the Fermi level back.", "The size correction reaches 2.3 eV in the first supercell, so the energy at a charge of +5 and +4 is less sure. The level (+5/+4) lies inside r²SCAN's own valence band, and would leave the gap if it moved with that edge to HSE06's. By this method, the last hole at a charge of +5 is bound hardly more deeply, if at all, than one that traps itself in the perfect crystal, which gains 0.35 eV with its self-interaction avoided. So it may belong or pass to the host, and that charge may not be stable. No charge more positive than +5 was calculated, though it may reach one, so a level may be missing, and the formation energy too high. Each charge's spin was chosen at a k-point that splits degenerate levels, and in PBEsol unless another came close there, so a higher one may be the true one. Only its likeliest places were calculated, so a lower one may have been missed. Only the nearest neighbours are listed, so longer bonds may be left out. In such a compound of Ti, HSE06's gap may be too wide as well as too narrow, and the levels' depths err with it. The edges' error also passes into the formation energies of charged states, and of those with a shallow or localised carrier.", "This defect has no settled list of stable charges in HSE06, so the functionals aren't compared on those, or on whether it has donor or acceptor levels. Of the levels that can be compared, (+5/+4) differs most: r²SCAN and HSE06 put it 15% and 7% of the way up their gaps, and differ by 8% of the gap. Levels that aren't settled in HSE06 are left out of this comparison, and the functionals may differ more on those. These results aren't independent: the hybrid starts from r²SCAN's structures and spins and tries no other charge, and r²SCAN takes HSE06's band edges. The defect wasn't calculated in DD-RSH-CAM. The programs differ too, since r²SCAN's energies are our DFT code's and a hybrid's are VASP's, which can account for part of any disagreement. In r²SCAN, the two programs put this defect's levels up to 0.09 eV apart, or 2.6% of the gap."]}, "run_times": {"this_property": ["Our DFT code, r²SCAN single point, 6 runs: from 3 s (6 atoms, 147 k-points) to 48 s (73 atoms, 1 k-point, spin-polarised, charged cell) on 4 vCPUs, summing to 2.7 min.", "Our DFT code, HSE06 single point with band energies (6 atoms, 147 k-points, bands at 5 k-points): 23 s on 16 vCPUs (AMD EPYC).", "Our DFT code, r²SCAN single point with band energies (6 atoms, 243 k-points, bands at 4 k-points): 7 s on 4 vCPUs (AMD EPYC).", "Our DFT code, r²SCAN DFPT Γ-point phonons, permittivity and Born charges with their ground state (6 atoms, 200 k-points, further k-points of its own for the field's response): 23 s on 4 vCPUs (Intel Xeon).", "pydefect, finite-size charge corrections, 23 runs: 2 to 3 s each on 4 vCPUs (AMD EPYC), summing to 58 s.", "Its runs, timed or not, include those on the perfect crystal, and any on an element, but not those behind its hull of competing phases."]}}